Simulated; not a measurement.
{"subject": "a clean grain boundary", "material": "Al (fcc)", "boundary": "Σ33 (554)[1-10] symmetric tilt boundary", "method": "Plane-wave PAW DFT in our DFT code, at 0 K, without vibrations or spin–orbit coupling. The cell is a periodic bicrystal of 152 atoms, with two equivalent boundaries about 19 Å apart. r²SCAN relaxed its atoms (to 0.01 eV/Å, from a shaken start in place of the program's test for saddles) and its third vector, with the other two held at r²SCAN's bulk lattice. The boundary's energy is the bicrystal's excess over the perfect crystal, on the same k-points in the plane. The work of separation is the energy to part one boundary into two faces in the same repeat, so it has no plastic work and no larger reconstruction. The faces are as the cut leaves them, and may keep part of the boundary. r²SCAN relaxed the faces on a coarser mesh, and their energy is on the bicrystal's. The values in PBEsol and RPBE are single points on r²SCAN's structures, scaled evenly to each method's own bulk volume. The bicrystal's mesh has 52 k-points, a Gaussian smearing of 0.15 eV is extrapolated to none, and the smooth cutoff's middle is 450 eV in r²SCAN, 450 eV in PBEsol and 450 eV in RPBE. The search for lower electronic states was on for these energies.", "search": "Potentials only proposed the structures. 1,560 trials, many with annealing, varied the grains' slide and the boundary's number of atoms, in one coincidence cell alone. Most ran on the learned potential NEP89, and the learned potential PET-MAD ranked the best. The first two searches, which were independent, ended on the same energy. r²SCAN relaxed 4 candidates, and this is the lowest that ended soundly, or the simplest within 0.003 J/m² plus 0.7% of it. The cut is the weakest that the potential found among 98 flat and wavy ones, with the two weakest compared in r²SCAN.", "lab_check": "This sort missed its lab check, of clean boundaries in metals. The median of three of our higher-energy boundaries stood for a polycrystal. The energies were measured hot, and ours are at 0 K. Works of separation are unchecked.", "our_tests": "These are of samples from all our crystals. Of 62 boundaries searched again, about three times as long and from other seeds, 4 fell by 3 to 5% in energy and no other by over 1%. In 30, grains 1.7 times as thick changed the energy by 1.3% on average (at most 6.5%), and the excess volume by 0.03 Å (10% of its mean). Relaxing 13 again, with no symmetry and the program's own tolerances and test for saddles, left 12 within 0.5%, while one grain of the other transformed. On six, VASP's r²SCAN was within 3% of our DFT code's in the work of separation, and in the energy within 4%, or 0.003 J/m² for a twin of 0.02.", "geometry": {"relation": "The upper grain is the lower one turned by 180° about the boundary's normal.", "disorientation_deg": 59.0, "lower_grain's_directions": {"x": "[1-10]", "y": "[22-5]"}, "r²SCAN_lattice_constants_A": [3.995, 3.995, 3.995], "in_series": ["symmetric tilt about [1-10], at 121.0° (the tilt angle, which is 0° on (001))"]}, "boundary_energy_J_m2": {"r²SCAN": 0.44, "PBEsol": 0.37, "RPBE": 0.33}, "work_of_separation_J_m2": {"r²SCAN": 1.52, "PBEsol": 1.67, "RPBE": 1.25}, "agreement": "The methods agree on the sign of the boundary's energy, and span 25% of r²SCAN's value. The methods agree on the sign of the work of separation, and span 28% of r²SCAN's value.", "r²SCAN_plain_faces": {"about": "r²SCAN relaxed the perfect crystal's slab, 14 Å thick or more and in its smallest repeat, at the flat cut on this plane that the potential found weakest. Where the grains' planes differ, it's the mean of their two slabs. The work to those faces is the work of that cleaving less the boundary's energy.", "work_of_cleaving_the_perfect_crystal_J_m2": 1.97, "work_of_separation_to_those_faces_J_m2": 1.53}, "r²SCAN_form": {"about": "A bond joins atoms within 3.41 Å. An atom is disturbed if its nearest shells, of twelve or more atoms, lie, as a root mean square, over a tenth of the shortest bond from their places in either grain. A hole's radius is the distance from its middle to the nearest nucleus. Counts are for one boundary.", "excess_volume_A3_per_A2": 0.34, "repeat_in_coincidence_cells": 1, "repeat's_area_A2": 64.8, "the_boundary's_plane_is": "a glide plane", "disturbed_atoms_per_nm2": 21.6, "net_bonds_missing_per_nm2": 9.3, "bonds_cut_in_separation_per_nm2": 37.0, "shortest_distances_A": {"bicrystal": {"Al–Al": 2.64}, "bulk": {"Al–Al": 2.82}}, "roomiest_hole's_radius_A": {"bicrystal": 2.31, "bulk": 2.0}}, "r²SCAN_sites": {"about": "The 12 most disturbed of the boundary's unlike sites, and then the bulk's.", "columns": ["element", "height_over_the_boundary_A", "in_each_repeat", "bonds", "shortest_bond_A", "mean_bond_A", "voronoi_volume_A3"], "rows": [["Al", 1.77, 2, 11, 2.82, 2.92, 18.4], ["Al", 1.74, 2, 12, 2.82, 2.87, 16.7], ["Al", 1.7, 2, 12, 2.8, 2.84, 16.2], ["Al", 1.63, 2, 12, 2.75, 2.82, 15.8], ["Al", 0.61, 2, 10, 2.64, 2.75, 16.3], ["Al", 1.3, 2, 10, 2.64, 2.82, 17.5], ["Al", 2.65, 2, 11, 2.7, 2.8, 16.2], ["Al", 0.69, 2, 12, 2.79, 2.9, 17.1], ["Al", 0.61, 2, 12, 2.79, 2.82, 15.8], ["Al", 4.76, 2, 12, 2.73, 2.84, 15.9], ["Al", 0.65, 2, 12, 2.82, 2.85, 16.4], ["Al", 4.21, 2, 12, 2.79, 2.88, 16.9], ["Al", "bulk", null, 12, 2.82, 2.82, 15.9]]}, "r²SCAN_other_forms": [{"repeat_in_coincidence_cells": 1, "boundary_energy_J_m2": 0.489, "excess_volume_A3_per_A2": 0.28}], "r²SCAN_structure": {"about": "The relaxed bicrystal, in Cartesian Å. One boundary lies at z = 19.02, and the other at about 0.", "cell": [[2.825, 0.0, 0.0], [0.0, 22.948, 0.0], [0.0, 0.0, 38.042]], "atoms": ["Al 2.12 17.63 0.61", "Al 0.71 20.06 0.61", "Al 2.12 22.49 0.65", "Al 0.71 1.99 0.69", "Al 2.12 4.32 1.30", "Al 0.71 6.87 1.63", "Al 2.12 9.36 1.70", "Al 0.71 11.82 1.74", "Al 2.12 14.29 1.77", "Al 0.71 16.57 2.65", "Al 2.12 19.11 2.88", "Al 0.71 21.56 2.97", "Al 2.12 1.04 3.09", "Al 0.71 3.40 3.49", "Al 2.12 5.85 3.78", "Al 0.71 8.34 3.98", "Al 2.12 10.80 4.10", "Al 0.71 13.25 4.21", "Al 2.12 15.59 4.76", "Al 0.71 18.06 5.03", "Al 2.12 20.53 5.25", "Al 0.71 0.01 5.41", "Al 2.12 2.40 5.70", "Al 0.71 4.83 5.96", "Al 2.12 7.30 6.19", "Al 0.71 9.76 6.38", "Al 2.12 12.19 6.55", "Al 0.71 14.57 6.92", "Al 2.12 17.02 7.20", "Al 0.71 19.48 7.46", "Al 2.12 21.92 7.68", "Al 0.71 1.38 7.94", "Al 2.12 3.80 8.18", "Al 0.71 6.25 8.40", "Al 2.12 8.70 8.62", "Al 0.71 11.13 8.83", "Al 2.12 13.53 9.11", "Al 0.71 15.98 9.37", "Al 2.12 18.44 9.65", "Al 0.71 20.89 9.91", "Al 2.12 0.34 10.19", "Al 0.71 2.77 10.40", "Al 2.12 5.22 10.62", "Al 0.71 7.67 10.84", "Al 2.12 10.10 11.08", "Al 0.71 12.50 11.34", "Al 2.12 14.94 11.57", "Al 0.71 17.40 11.82", "Al 2.12 19.85 12.11", "Al 0.71 22.23 12.47", "Al 2.12 1.71 12.64", "Al 0.71 4.17 12.83", "Al 2.12 6.64 13.06", "Al 0.71 9.08 13.32", "Al 2.12 11.46 13.61", "Al 0.71 13.89 13.77", "Al 2.12 16.36 13.99", "Al 0.71 18.84 14.26", "Al 2.12 21.18 14.81", "Al 0.71 0.67 14.92", "Al 2.12 3.13 15.04", "Al 0.71 5.62 15.24", "Al 2.12 8.07 15.53", "Al 0.71 10.44 15.93", "Al 2.12 12.87 16.05", "Al 0.71 15.31 16.14", "Al 2.12 17.85 16.37", "Al 0.71 20.13 17.25", "Al 2.12 22.60 17.28", "Al 0.71 2.12 17.32", "Al 2.12 4.60 17.39", "Al 0.71 7.15 17.72", "Al 2.12 9.48 18.33", "Al 0.71 11.93 18.37", "Al 2.12 14.36 18.41", "Al 0.71 16.79 18.41", "Al 0.71 5.32 19.63", "Al 2.12 2.89 19.64", "Al 0.71 0.45 19.67", "Al 2.12 20.95 19.71", "Al 0.71 18.62 20.32", "Al 2.12 16.08 20.65", "Al 0.71 13.59 20.72", "Al 2.12 11.12 20.76", "Al 0.71 8.65 20.79", "Al 2.12 6.38 21.67", "Al 0.71 3.83 21.90", "Al 2.12 1.39 21.99", "Al 0.71 21.91 22.11", "Al 2.12 19.55 22.51", "Al 0.71 17.10 22.80", "Al 2.12 14.60 23.00", "Al 0.71 12.14 23.12", "Al 2.12 9.70 23.24", "Al 0.71 7.36 23.78", "Al 2.12 4.88 24.05", "Al 0.71 2.42 24.27", "Al 2.12 22.94 24.43", "Al 0.71 20.55 24.72", "Al 2.12 18.11 24.98", "Al 0.71 15.64 25.21", "Al 2.12 13.18 25.40", "Al 0.71 10.76 25.57", "Al 2.12 8.38 25.94", "Al 0.71 5.92 26.22", "Al 2.12 3.46 26.48", "Al 0.71 1.02 26.70", "Al 2.12 21.57 26.96", "Al 0.71 19.15 27.20", "Al 2.12 16.70 27.42", "Al 0.71 14.24 27.64", "Al 2.12 11.81 27.85", "Al 0.71 9.41 28.13", "Al 2.12 6.97 28.39", "Al 0.71 4.51 28.67", "Al 2.12 2.06 28.93", "Al 0.71 22.61 29.21", "Al 2.12 20.18 29.42", "Al 0.71 17.72 29.64", "Al 2.12 15.28 29.86", "Al 0.71 12.85 30.10", "Al 2.12 10.45 30.36", "Al 0.71 8.01 30.59", "Al 2.12 5.55 30.84", "Al 0.71 3.09 31.13", "Al 2.12 0.72 31.49", "Al 0.71 21.24 31.66", "Al 2.12 18.78 31.85", "Al 0.71 16.31 32.08", "Al 2.12 13.87 32.34", "Al 0.71 11.48 32.63", "Al 2.12 9.06 32.79", "Al 0.71 6.59 33.01", "Al 2.12 4.11 33.28", "Al 0.71 1.77 33.83", "Al 2.12 22.28 33.95", "Al 0.71 19.82 34.06", "Al 2.12 17.32 34.26", "Al 0.71 14.88 34.55", "Al 2.12 12.51 34.95", "Al 0.71 10.08 35.07", "Al 2.12 7.64 35.16", "Al 0.71 5.10 35.40", "Al 2.12 2.82 36.27", "Al 0.71 0.35 36.30", "Al 2.12 20.83 36.34", "Al 0.71 18.35 36.41", "Al 2.12 15.80 36.74", "Al 0.71 13.47 37.35", "Al 2.12 11.02 37.39", "Al 0.71 8.58 37.43", "Al 2.12 6.15 37.43"]}, "run_times": ["search for the boundary's low forms, on the learned potential NEP89 (in LAMMPS) and the learned potential PET-MAD, 2 runs: 531 to 555 s each on 16 vCPUs (AMD EPYC, Intel Xeon).", "r²SCAN relaxation of the bulk, in our DFT code (1 atoms): 8 s on 16 vCPUs (AMD EPYC).", "r²SCAN relaxation of one form of the boundary, with single points of it and of the perfect crystal, in our DFT code, 4 runs (146 to 154 atoms): 137 to 344 s each on 32 vCPUs (AMD EPYC 9755, Intel Xeon).", "r²SCAN single points of the bicrystal and the perfect crystal, in our DFT code, 2 runs (150 to 152 atoms): 19 to 28 s each on one H100.", "search for the weakest cut, on the learned potential PET-MAD (152 atoms): 195 s on 16 vCPUs (AMD EPYC).", "r²SCAN relaxation and single point of the cleaved cell, in our DFT code, 2 runs (152 atoms): 359 to 522 s each on 32 vCPUs (AMD EPYC 9755).", "PBEsol relaxation of the bulk, in our DFT code (1 atoms): 8 s on 16 vCPUs (AMD EPYC).", "PBEsol single points of the bicrystal and the perfect crystal, in our DFT code (152 atoms): 19 s on one H100.", "PBEsol single point of the cleaved cell, in our DFT code (152 atoms): 278 s on 32 vCPUs (Intel Xeon).", "RPBE relaxation of the bulk, in our DFT code (1 atoms): 9 s on 16 vCPUs (AMD EPYC).", "RPBE single points of the bicrystal and the perfect crystal, in our DFT code (152 atoms): 23 s on one H100.", "RPBE single point of the cleaved cell, in our DFT code (152 atoms): 216 s on 32 vCPUs (Intel Xeon).", "search for the perfect crystal's weakest flat cut, on the learned potential PET-MAD (57 atoms): 25 s on 8 vCPUs (AMD EPYC).", "r²SCAN relaxation and single point of the cleaved cell, in our DFT code (57 atoms): 232 s on 16 vCPUs (Intel Xeon)."]}